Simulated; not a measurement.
{"step": "Si3H8* → SiH3SiH2SiH2* + H*", "face": "NiSi(010)", "about": "Part of a network of reactions for the thermal atomic layer deposition of NiSi on itself. The slab was cut from the crystal at rev-vdW-DF2's lattice (a = 5.156, b = 3.364, c = 5.600 Å), and is 6.7 Å thick, with its lowest 40% of atoms held and Ni and Si outermost. In rev-vdW-DF2 its surface energy is 16% above that of the lowest face that was tried, (111), at chemical potentials midway between those of the film's equilibria with its two neighbouring solids. In rev-vdW-DF2's tests of this slab with Cl, CO and an adatom, a finer k-mesh than the energies' moved an energy of adsorption by up to 0.01 eV (0.9%), a wider cell (where the site was the same) by 0.05 eV (3.9%), and more held layers by 0.03 eV (2.3%), where the percentages are of those energies' mean size. Large adsorbates in the wide cell also shift the top atoms sideways, by up to 0.5 Å, which those tests don't cover. ", "method": "Plane-wave PAW DFT in our DFT code. rev-vdW-DF2 made the structures and vibrations, from starts that learned potentials proposed, and r²SCAN+rVV10, optB88-vdW and RPBE are single points on those structures. optB88-vdW is close kin to rev-vdW-DF2, so their agreement shows little, and RPBE has no dispersion, so it binds large fragments too weakly. A star marks what is adsorbed. Each fragment is alone in its cell on a clean face, where a film that grows is crowded and rough. Energies are electronic, with no zero-point energy unless they say so. The slab is Ni40Si40, with its lowest 32 atoms held, in a cell of 1.16 nm² by 25 Å, with a dipole correction. Its k-mesh is 2×2 shifted for structures and 3×3 shifted for energies, which are extrapolated from a Gaussian smearing of 0.2 eV. Each energy had a search for lower electronic states. rev-vdW-DF2's also tested for a magnet, and the other methods have spin only where it found one. Wavenumbers are with the slab held still, so by the reduced mass the stretch of a bond to one of its atoms is too low, by up to about half where that atom is much the lighter. Reactants and products are each at their lowest found, and apart, from runs that aren't among those timed here. For a metal complex that any cycle doses, a whole silane, H2, O2, O3 and N2O, that is only among the forms in which it lands from the gas. Free molecules and solids were relaxed in rev-vdW-DF2 too, in cells and meshes of their own, and each method has one cutoff for them and the slab. Atoms count as bonded within 1.22 times the sum of their covalent radii plus 0.1 Å, and hollows of different stacking aren't told apart.", "search": "The learned potential PET-MAD began 18 scans and 40 guesses with the bonds half made, and refined the lowest, which it also tried at 24 other places. Another learned potential climbed from 32 copies of the lowest tops. DFT tried 4 of the lowest paths, and a lower one may exist. Moves between sites and conformers are taken to be faster than the step. One calculator jumped between all these structures, which is the likely cause of any warning on its trajectory's energy.", "known_errors": ["Against 15 barriers of small molecules on Ru, Rh, Ir and NiAl, derived from measurements (three are those of functionals that match molecular beams, one of them RPBE), the mean absolute error was 0.41 eV (46% of the mean size) in rev-vdW-DF2, 0.50 (55%) in r²SCAN+rVV10, 0.35 (39%) in optB88-vdW and 0.16 (18%) in RPBE. On average rev-vdW-DF2 put the 7 from the gas 0.56 eV (77%) too low, the 5 splittings on the surface 0.29 eV (31%) too low and the 3 recombinations 0.28 eV (22%) too high. In rev-vdW-DF2, 29 differences between them of over 0.2 eV (0.87 on average) were 58% off, and 86% had the right sign. So rev-vdW-DF2 missed our pass mark (0.2 eV and 25%, with differences under 50% off and 85% right in sign). RPBE met it. Trends between faces are barely tested. No measured case had a halogen, a precursor or a large ligand, or was on Mo or a silicide.", "A random 162 steps were searched again on PET-MAD alone, about three times as hard and from another seed. In rev-vdW-DF2 its top was over 0.1 eV lower (about 14% of a typical barrier) in 24, and that much higher in 11. Only 10 of the lower ones were converged saddles that lead to the products, and those were at most 0.5 eV lower.", "As a test of the program alone, VASP made r²SCAN+rVV10 single points on the same structures for 1099 steps of smaller fragments without spin. Its barriers differed from our DFT code's by a mean 0.004 eV (0.6% of their mean size), and by at most 0.03."], "outcome": "The top is a saddle that was converged on DFT's forces, with a negative curvature along its mode. DFT relaxations from its two sides gave the structures before and after it. Those could stop at 0.05 eV/Å, so either may be a shelf and no true minimum.", "top_above_the_reactants_eV": {"rev-vdW-DF2": 0.28, "r²SCAN+rVV10": 0.34, "optB88-vdW": 0.29, "RPBE": 0.28, "range": "0.06 eV, 20% of their mean size (0.06 eV without RPBE)"}, "top_above_the_free_molecule_eV": {"rev-vdW-DF2": -1.4, "r²SCAN+rVV10": -1.54, "optB88-vdW": -1.23, "RPBE": -0.17, "range": "1.37 eV, 126% of their mean size (0.31 eV without RPBE)", "signs": "agree"}, "reaction_energy_eV": {"rev-vdW-DF2": -1.0, "r²SCAN+rVV10": -1.24, "optB88-vdW": -0.94, "RPBE": -0.84, "range": "0.40 eV, 40% of their mean size (0.30 eV without RPBE)", "signs": "agree"}, "rates": {"about": "By transition-state theory, at kT/h over the highest in free energy of the top and the two sides, with no tunnelling, diffusion or count of equivalent paths. Where two fragments meet, a constant is per site, and is to be multiplied by both coverages. The adsorbate's atoms vibrate harmonically on a rigid slab, with imaginary modes and those under 50 cm⁻¹ raised to that, which understates the entropy of what is loosely bound.", "°C": [200, 300, 400], "forward": {"rev-vdW-DF2_zero_point_change_to_the_top_eV": -0.08, "rev-vdW-DF2_prefactor_over_the_top_at_300_°C_per_s": "1.9e+13", "log10_rate_constant_per_s": {"rev-vdW-DF2": [11.1, 11.6, 11.9], "r²SCAN+rVV10": [10.5, 11.0, 11.4], "optB88-vdW": [11.0, 11.4, 11.8], "RPBE": [11.1, 11.6, 11.9], "range": [0.6, 0.6, 0.5], "range_without_RPBE": [0.6, 0.6, 0.5]}}, "backward": {"rev-vdW-DF2_zero_point_change_to_the_top_eV": -0.07, "rev-vdW-DF2_prefactor_over_the_top_at_300_°C_per_s": "2.8e+14", "log10_rate_constant_per_s": {"rev-vdW-DF2": [1.5, 3.9, 5.5], "r²SCAN+rVV10": [-1.7, 1.2, 3.3], "optB88-vdW": [2.0, 4.2, 5.8], "RPBE": [3.2, 5.3, 6.7], "range": [4.9, 4.1, 3.4], "range_without_RPBE": [3.7, 3.0, 2.5]}}, "from_the_gas": {"about": "Of an ideal gas that is trapped at every collision, and then either leaves or takes this step, on 15 sites a nm².", "collisions_per_site_and_s_at_10_Pa": [8400.0, 7600.0, 7000.0], "log10_chance_per_collision": {"rev-vdW-DF2": [0.0, 0.0, 0.0], "r²SCAN+rVV10": [0.0, 0.0, 0.0], "optB88-vdW": [0.0, 0.0, 0.0], "RPBE": [-3.0, -3.3, -3.4], "range": [3.0, 3.3, 3.4], "range_without_RPBE": [0.0, 0.0, 0.0]}}}, "in_rev-vdW-DF2": {"apart": {"Si3H8*": "Si to 2 Ni (×2); H to 1 Ni (×2)", "H*": "H to 1 Si", "SiH3SiH2SiH2*": "Si to 1 Si; Si to 2 Ni (×2); H to 1 Ni (×2)"}, "along_the_path": {"before": {"eV_against_the_top_on_the_structures_mesh": -0.27, "parting_Si1–H2_Å": 1.64, "bonded": "Si to 2 Ni (×2); H to 1 Ni (×2)"}, "top": {"eV_against_the_top_on_the_structures_mesh": 0.0, "parting_Si1–H2_Å": 2.22, "bonded": "Si to 2 Ni (×2); H to 1 Ni (×2)"}, "after": {"eV_against_the_top_on_the_structures_mesh": -0.06, "parting_Si1–H2_Å": 2.69, "bonded": "Si to 2 Ni (×2); H to 2 Ni; H to 1 Ni"}}, "at_the_top": {"bonds_to_the_slab_Å": {"Si1–Ni(s)": [2.28, 2.29], "H2–Ni(s)": [1.54], "Si5–Ni(s)": [2.33, 2.38], "H6–Ni(s)": [1.65]}, "own_bonds_Å": {"Si1–H3": 1.5, "Si1–H4": 1.5, "Si1–Si5": 2.8, "Si5–H6": 1.66, "Si5–H7": 1.51, "Si5–Si8": 2.35, "Si8–H9": 1.5, "Si8–H10": 1.5, "Si8–H11": 1.5}, "bader_charge_e": 0.15, "bader_charges_e": {"Si1": 1.62, "Si5": 1.12, "Si8": 1.96}, "work_function_eV": {"clean": 5.01, "with_it": 4.83}, "d_band_centre_of_the_bonded_atoms_when_clean_eV": -1.77, "largest_move_of_a_slab_atom_Å": 0.38, "wavenumbers_cm-1": "549i 56 60 76 90 105 179 229 232 310 428 433 451 460 462 490 561 612 643 707 834 895 902 910 1239 1418 1668 2057 2091 2099 2117 2137 2149", "structure_Å": "Si1 0.00 0.00 2.01; H2 -0.42 -2.06 1.29; H3 1.36 0.07 2.65; H4 -0.98 -0.30 3.10; Si5 -0.55 2.74 2.13; H6 0.12 4.21 1.75; H7 0.49 2.47 3.19; Si8 -2.52 3.19 3.33; H9 -3.73 2.73 2.58; H10 -2.45 2.44 4.62; H11 -2.66 4.65 3.61; Ni(s) -0.55 1.36 0.25; Ni(s) -0.02 -1.20 0.08; Ni(s) -0.05 3.95 0.14"}}, "run_times": ["a search for a fragment's poses with the learned potential PET-MAD (91 atoms): 934 s on 16 vCPUs (Intel Xeon).", "a search for a step's saddles with the learned potential PET-MAD (91 atoms): 746 s on 16 vCPUs (AMD EPYC).", "rev-vdW-DF2 search for a saddle and its ends in our DFT code, with the learned potential PET-MAD choosing the steps, 2 runs (91 atoms): 463 to 774 s each on 16 vCPUs (AMD EPYC).", "rev-vdW-DF2 relaxation of a slab in our DFT code (80 atoms): 40 s on 16 vCPUs (Intel Xeon).", "rev-vdW-DF2 single point on a slab in our DFT code, with a search for lower electronic states, 3 runs (80 to 91 atoms): 38 to 545 s each on 16 vCPUs (AMD EPYC, Intel Xeon).", "r²SCAN+rVV10 single point on a slab in our DFT code, with a search for lower electronic states, 2 runs (80 to 91 atoms): 239 to 477 s each on 16 vCPUs (AMD EPYC, Intel Xeon).", "optB88-vdW single point on a slab in our DFT code, with a search for lower electronic states, 2 runs (80 to 91 atoms): 35 to 45 s each on 16 vCPUs (AMD EPYC).", "RPBE single point on a slab in our DFT code, with a search for lower electronic states, 2 runs (80 to 91 atoms): 28 to 45 s each on 16 vCPUs (AMD EPYC, Intel Xeon).", "searches for saddles and their ends with a learned potential, and not DFT (91 atoms): 26 s on one shared H100.", "rev-vdW-DF2 force constants of an adsorbate by finite differences in our DFT code, 2 runs (91 atoms): 550 to 848 s each on 16 vCPUs (AMD EPYC, Intel Xeon)."]}